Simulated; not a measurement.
{"formula": "TlMg2In2Cl7", "space_group": "C2/m", "property": "orbital make-up of the electronic states", "method": {"name": "r²SCAN+rVV10, with Löwdin's projections of the states", "program": "our DFT code", "known_error": "In our tests on 61 crystals, our DFT code and VASP agreed within 0.05 eV on a centre and 1 point on a share nine times in ten, but another choice of orbitals often changes a share by 10 to 60% of itself, and typically moves a centre by 0.1 eV, or by 0.3 for an early metal's d and 0.7 for a metal's p."}, "notes": ["Our DFT code projects the states on free atoms' orbitals, made orthogonal by Löwdin's method, and our own script averages over energy, so counts and shares are approximate.", "A shell's centre is the mean energy of the middle 80% of its filled states, over all its element's atoms, and its marks are the means around their 10% and 90% points. Its count includes its share of the bonds, so a formally empty shell has one too.", "Energies are from the valence-band top, and states are counted down to −17 eV. A shell may have gaps between its marks, so its centre is a mean and needn't be a level. Weight in a distant band can pull a mark far out, and the centre too.", "The shares of the highest filled and the lowest empty state are means over any states that are degenerate with them. Those within 0.3 eV can differ, since a flatter band nearby can outweigh that state.", "The rest of the states lies in shells that aren't named, such as most elements' outer s, or in no orbital, as between the atoms. Most metals' empty p shells aren't projected on, so their neighbours' counts and shares take in part of that weight.", "These states are calculated without spin–orbit coupling, which would split In 5p and Tl 6p.", "The remaining notes are on the crystal's structure and ground state.", "Without spin–orbit coupling, the gap in r²SCAN+rVV10 of a halide of Tl or Pb is typically about 10% too narrow.", "With spin–orbit coupling a gap in r²SCAN+rVV10 is usually too narrow, so it needn't be nearer the real one than the gap without."], "structure": {"cell": {"a": 6.991, "b": 6.967, "c": 12.993, "beta": 100.86}, "sites": [["Tl", "2a", 0, 0, 0], ["Mg", "4i", 0.4289, 0, 0.8037], ["In", "4i", 0.182, 0, 0.3716], ["Cl", "2b", 0, 0.5, 0], ["Cl", "4i", 0.3783, 0, 0.6118], ["Cl", "8j", 0.1855, 0.2519, 0.809]], "relaxed_in": "r²SCAN+rVV10", "starting_structure": "a calculated one from the Alexandria database"}, "values": {"filled_shells": {"Tl 6s": {"electrons_per_atom": 2.0, "centre_eV": -3.57, "lower_mark_eV": -4.9, "upper_mark_eV": -1.4}, "Tl 6p": {"electrons_per_atom": 0.7, "centre_eV": null, "lower_mark_eV": null, "upper_mark_eV": -1.8}, "In 5s": {"electrons_per_atom": 1.9, "centre_eV": -1.81, "lower_mark_eV": -4.3, "upper_mark_eV": -0.2}, "In 5p": {"electrons_per_atom": 0.7, "centre_eV": null, "lower_mark_eV": null, "upper_mark_eV": -1.2}, "Cl 3p": {"electrons_per_atom": 5.6, "centre_eV": -2.55, "lower_mark_eV": -4.4, "upper_mark_eV": -1.3}}, "shares_within_0.3_eV_of_the_valence_band_top_percent": {"In 5s": 53, "Cl 3p": 42, "In 5p": 3, "the rest": 1}, "shares_within_0.3_eV_of_the_conduction_band_bottom_percent": {"In 5p": 69, "Tl 6p": 15, "Cl 3p": 5, "In 5s": 2, "the rest": 9}, "shares_of_the_highest_filled_state_percent": {"In 5s": 51, "Cl 3p": 45, "In 5p": 3, "the rest": 1}, "shares_of_the_lowest_empty_state_percent": {"In 5p": 67, "Tl 6p": 19, "Cl 3p": 3, "In 5s": 2, "the rest": 10}}, "ground_state": {"method": "r²SCAN+rVV10", "program": "our DFT code", "energy_above_hull_meV_per_atom": 29, "magnetic_order": "none"}, "notes_on_the_results": {"notes": ["Part of Tl 6p lies far down, among the s bands, which pull its lower mark down to −15.1 eV, and can pull its centre too, which comes out at −5.64 eV, so neither is given as a value.", "Part of In 5p lies far down, among the s bands, which pull its lower mark down to −14.8 eV, and can pull its centre too, which comes out at −4.79 eV, so neither is given as a value."]}, "run_times": {"this_property": ["Our DFT code, r²SCAN+rVV10 single point with density of states (12 atoms, 75 k-points, 720-point k-mesh for the density of states): 25 s on 16 vCPUs (Intel Xeon)."]}}